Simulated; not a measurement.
{"formula": "BiMgInBr6", "space_group": "P-31c", "property": "orbital make-up of the electronic states", "method": {"name": "r²SCAN+rVV10, with Löwdin's projections of the states", "program": "our DFT code", "known_error": "In our tests on 61 crystals, our DFT code and VASP agreed within 0.05 eV on a centre and 1 point on a share nine times in ten, but another choice of orbitals often changes a share by 10 to 60% of itself, and typically moves a centre by 0.1 eV, or by 0.3 for an early metal's d and 0.7 for a metal's p."}, "notes": ["Our DFT code projects the states on free atoms' orbitals, made orthogonal by Löwdin's method, and our own script averages over energy, so counts and shares are approximate.", "A shell's centre is the mean energy of the middle 80% of its filled states, over all its element's atoms, and its marks are the means around their 10% and 90% points. Its count includes its share of the bonds, so a formally empty shell has one too.", "Energies are from the valence-band top, and states are counted down to −17 eV. A shell may have gaps between its marks, so its centre is a mean and needn't be a level. Weight in a distant band can pull a mark far out, and the centre too.", "The shares of the highest filled and the lowest empty state are means over any states that are degenerate with them. Those within 0.3 eV can differ, since a flatter band nearby can outweigh that state.", "The rest of the states lies in shells that aren't named, such as most elements' outer s, or in no orbital, as between the atoms. Most metals' empty p shells aren't projected on, so their neighbours' counts and shares take in part of that weight.", "These states are calculated without spin–orbit coupling, which would split Bi 6p, Br 4p and In 5p.", "The remaining notes are on the crystal's structure and ground state.", "Without spin–orbit coupling, the gap in r²SCAN+rVV10 of a compound of Pb, Bi or Po can be far wider than the real one, as it is in PbTe and Bi₂Te₃.", "With spin–orbit coupling a gap in r²SCAN+rVV10 is usually too narrow, so it needn't be nearer the real one than the gap without."], "structure": {"cell": {"a": 7.153, "c": 13.812}, "sites": [["Bi", "2c", "1/3", "2/3", 0.25], ["Mg", "2d", "2/3", "1/3", 0.25], ["In", "2b", 0, 0, 0], ["Br", "12i", 0.0198, 0.3786, 0.6343]], "relaxed_in": "r²SCAN+rVV10", "starting_structure": "a calculated one from the Alexandria database"}, "values": {"filled_shells": {"Bi 6s": {"electrons_per_atom": 2.0, "centre_eV": -10.23, "lower_mark_eV": -13.4, "upper_mark_eV": -3.7}, "Bi 6p": {"electrons_per_atom": 2.0, "centre_eV": null, "lower_mark_eV": null, "upper_mark_eV": -2.9}, "In 5s": {"electrons_per_atom": 1.9, "centre_eV": -2.19, "lower_mark_eV": -4.8, "upper_mark_eV": -0.2}, "In 5p": {"electrons_per_atom": 0.8, "centre_eV": null, "lower_mark_eV": null, "upper_mark_eV": -2.1}, "Br 4p": {"electrons_per_atom": 5.5, "centre_eV": -2.54, "lower_mark_eV": -4.3, "upper_mark_eV": -1.4}}, "shares_within_0.3_eV_of_the_valence_band_top_percent": {"Br 4p": 48, "In 5s": 45, "Bi 6p": 2, "Bi 6s": 1, "the rest": 3}, "shares_within_0.3_eV_of_the_conduction_band_bottom_percent": {"Bi 6p": 53, "Br 4p": 20, "In 5p": 17, "the rest": 10}, "shares_of_the_highest_filled_state_percent": {"In 5s": 49, "Br 4p": 49, "the rest": 2}, "shares_of_the_lowest_empty_state_percent": {"Bi 6p": 53, "In 5p": 19, "Br 4p": 17, "the rest": 11}}, "ground_state": {"method": "r²SCAN+rVV10", "program": "our DFT code", "energy_above_hull_meV_per_atom": 68, "magnetic_order": "none"}, "notes_on_the_results": {"notes": ["Part of Bi 6p lies far down, among the s bands, which pull its lower mark down to −13.3 eV, and can pull its centre too, which comes out at −4.81 eV, so neither is given as a value.", "Part of In 5p lies far down, among the s bands, which pull its lower mark down to −14.9 eV, and can pull its centre too, which comes out at −5.16 eV, so neither is given as a value."]}, "run_times": {"this_property": ["Our DFT code, r²SCAN+rVV10 single point with density of states (18 atoms, 48 k-points, 324-point k-mesh for the density of states): 31 s on 16 vCPUs (Intel Xeon)."]}}